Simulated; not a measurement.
{"formula": "Ta7Nb2", "space_group": "P-3m1", "property": "surface energy and work function", "of": {"face": "(0 0 0 1)", "terminations": ["half a plane of Nb, with Ta at 0.90 Å beneath it as cut", "half a plane of Nb, with Ta at 0.98 Å beneath it as cut"]}, "method": {"name": "r²SCAN on a slab", "program": "dft", "known_error": "In our r²SCAN tests, work functions were 0.2 eV too low on average and up to 0.7 (37 faces of 16 crystals), and five elements' mean surface energies within 21% of measurement; compounds' are untested."}, "notes": ["The surface stress is rough: in our test on one face of a metal, it went from 0.8 to 1.9 N/m with the mesh and the thickness.", "The cut leaves half of one plane on each side, and a face that ends in a whole plane can have very different values.", "The cut breaks 36.9 Ta–Nb (2.84 to 3.35 Å) and 26.3 Ta–Ta (2.86 to 3.29 Å) bonds per nm², for the two new faces together.", "The slab's two sides differ, so its energy and stress are their means, and any pair of numbers is in the order of the terminations.", "The slab is bare and stoichiometric. A learned potential (PET-OMat) chose its cut and starting positions, from which r²SCAN relaxed it, with its middle held. A reconstruction may have been missed, and no other thickness was tried.", "The values leave out spin–orbit coupling."], "structure": {"cell": {"a": 4.681, "c": 8.559}, "sites": [["Ta", "1a", 0, 0, 0], ["Ta", "2c", 0, 0, 0.3338], ["Ta", "2d", "1/3", "2/3", 0.1137], ["Ta", "2d", "1/3", "2/3", 0.4494], ["Nb", "2d", "1/3", "2/3", 0.781]], "relaxed_in": "r²SCAN", "starting_structure": "a guess, made by putting other elements into another crystal's structure, and relaxing or resizing it with learned potentials", "slab": {"atoms": 36, "thickness_A": 17.1, "surface_cell": {"a": 4.68, "b": 8.11, "gamma": 90.0}}}, "values": {"mean_surface_energy_J_per_m2": 2.8, "work_function_eV": [3.76, 3.74], "mean_tensile_surface_stress_averaged_over_directions_N_per_m": 1.8, "outer_atoms_move_out_from_slab_middle_A": [{"Nb": -0.3}, {"Nb": -0.34}]}, "ground_state": {"method": "r²SCAN", "program": "dft", "energy_above_hull_meV_per_atom": 9, "magnetic_order": "none"}, "notes_on_the_results": {"notes": ["Another cut of this face gives 2.75 J/m², as the mean of its two sides."]}, "run_times": {"this_property": ["The learned potential PET-OMat, first guess at the structure, which DFT may not use (9 atoms): 7 s on 4 vCPUs (AMD EPYC).", "The learned potential PET-OMat, screening and relaxations of candidate slabs, 3 runs (at most 112 atoms): from 30 s (1 face) to 2.2 min (15 faces) on 16 vCPUs (Intel Xeon), summing to 3.5 min.", "r²SCAN relaxation in a fixed cell, 4 runs (cell with vacuum): from 13 s (18 atoms, 64 k-points, 6 steps) to 2.0 min (36 atoms, 40 k-points, 6 steps) on 16 vCPUs, summing to 4.0 min.", "r²SCAN single point, 8 runs: from 8 s (9 atoms, 1,152 k-points) to 45 s (36 atoms, 84 k-points, cell with vacuum) on 16 vCPUs, summing to 3.5 min.", "Together these used 2.9 vCPU-hours.", "These runs were for 4 cuts of its faces together."]}}